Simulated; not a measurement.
{"step": "BC* → B* + C*", "face": "MnP-type RhSi(011)", "about": "Part of a survey of atoms and small clusters of C, B, Si and P, some with N or O, which a precursor or co-reactant might leave in the thermal atomic layer deposition of RhSi on itself. The slab was cut from the crystal at rev-vdW-DF2's lattice (a = 5.570, b = 3.107, c = 6.393 Å), and is 7.0 Å thick, with its lowest 50% of atoms held and Si outermost. In rev-vdW-DF2 it had the lowest surface energy of 38 endings of 9 low-index faces that aren't polar, each in its smallest cell, at chemical potentials midway between those of the film's equilibria with its two neighbouring solids. In rev-vdW-DF2's tests of this slab with Cl, CO and an adatom, a finer k-mesh than the energies' moved an energy of adsorption by up to 0.02 eV (1.2%), and more held layers by 0.05 eV (3.8%), where the percentages are of those energies' mean size. The film is taken to be this form of the crystal, though it may grow in another, or be amorphous.", "method": "Plane-wave PAW DFT in our DFT code. rev-vdW-DF2 made the structures and vibrations, from starts that learned potentials proposed, and r²SCAN+rVV10, optB88-vdW and RPBE are single points on those structures. optB88-vdW is close kin to rev-vdW-DF2, so their agreement shows little, and RPBE has no dispersion, so it binds large fragments too weakly. A star marks what is adsorbed. Each fragment is alone in its cell on a clean face, where a film that grows is crowded and rough. Energies are electronic, with no zero-point energy unless they say so. The slab is Rh48Si48, with its lowest 48 atoms held, in a cell of 1.58 nm² by 22.5 Å, with a dipole correction. Its k-mesh is 2×2 shifted for structures and 2×2 shifted for energies, which are extrapolated from a Gaussian smearing of 0.2 eV. Each energy had a search for lower electronic states. rev-vdW-DF2's also tested for a magnet, and the other methods have spin only where it found one. Wavenumbers are with the slab held still, so by the reduced mass the stretch of a bond to one of its atoms is too low, by up to about half where that atom is much the lighter. Reactants and products are each at their lowest found, and apart, from runs that aren't among those timed here. Atoms count as bonded within 1.22 times the sum of their covalent radii plus 0.1 Å, and hollows of different stacking aren't told apart.", "search": "The learned potential PET-MAD began 18 scans and 40 guesses with the bonds half made, and refined the lowest, which it also tried at 24 other places. Another learned potential climbed from 32 copies of the lowest tops. DFT tried 2 of the lowest paths, and a lower one may exist. Moves between sites and conformers are taken to be faster than the step. One calculator jumped between all these structures, which is the likely cause of any warning on its trajectory's energy.", "known_errors": ["Against 15 barriers of small molecules on Ru, Rh, Ir and NiAl, derived from measurements (three are those of functionals that match molecular beams, one of them RPBE), the mean absolute error was 0.41 eV (46% of the mean size) in rev-vdW-DF2, 0.50 (55%) in r²SCAN+rVV10, 0.35 (39%) in optB88-vdW and 0.16 (18%) in RPBE. On average rev-vdW-DF2 put the 7 from the gas 0.56 eV (77%) too low, the 5 splittings on the surface 0.29 eV (31%) too low and the 3 recombinations 0.28 eV (22%) too high. In rev-vdW-DF2, 29 differences between them of over 0.2 eV (0.87 on average) were 58% off, and 86% had the right sign. So rev-vdW-DF2 missed our pass mark (0.2 eV and 25%, with differences under 50% off and 85% right in sign). RPBE met it. Trends between faces are barely tested. No measured case had a halogen, a precursor or a large ligand, or was on Mo or a silicide.", "No measured case had B, Si, P, a bare cluster or a C–C scission, and the error in an energy of formation grows with each atom.", "A random 162 steps were searched again on PET-MAD alone, about three times as hard and from another seed. In rev-vdW-DF2 its top was over 0.1 eV lower (about 14% of a typical barrier) in 24, and that much higher in 11. Only 10 of the lower ones were converged saddles that lead to the products, and those were at most 0.5 eV lower.", "As a test of the program alone, VASP made r²SCAN+rVV10 single points on the same structures for 1099 steps of smaller fragments without spin. Its barriers differed from our DFT code's by a mean 0.004 eV (0.6% of their mean size), and by at most 0.03."], "outcome": "On the lowest proposed path DFT couldn't converge this step's saddle, so the barrier is only an estimate, which may be too high or too low. The top is no stationary point: DFT relaxed it with its reacting coordinates held where PET-MAD's path was highest, and with springs on any other bond within the adsorbate that was about to part. ", "reaction_energy_eV": {"rev-vdW-DF2": 1.08, "r²SCAN+rVV10": 1.14, "optB88-vdW": 1.13, "RPBE": 1.01, "range": "0.13 eV, 12% of their mean size (0.06 eV without RPBE)", "signs": "agree"}, "in_rev-vdW-DF2": {"apart": {"BC*": "B to 2 Rh and 1 Si; C to 2 Rh and 1 Si", "B*": "B to 2 Rh and 2 Si", "C*": "C to 2 Rh and 2 Si"}, "at_the_top": {"bonds_to_the_slab_Å": {"B1–Rh(s)": [2.05, 2.11], "B1–Si(s)": [2.15, 2.24], "C2–Si(s)": [1.88, 1.9], "C2–Rh(s)": [2.22, 2.24]}, "bader_charge_e": -1.65, "bader_charges_e": {"B1": -0.13, "C2": -1.51}, "work_function_eV": {"clean": 4.84, "with_it": 4.91}, "d_band_centre_of_the_bonded_atoms_when_clean_eV": -2.07, "largest_move_of_a_slab_atom_Å": 0.47, "wavenumbers_cm-1": "170i 250 411 423 469 645", "structure_Å": "B1 0.00 0.00 0.49; C2 -1.17 1.77 0.91; Si(s) -0.29 -1.00 -1.49; Rh(s) -0.04 1.45 -0.97; Rh(s) 1.87 -0.55 -0.31; Si(s) -2.14 0.22 0.45; Rh(s) -2.68 2.34 -0.64; Si(s) -0.68 3.48 0.26"}}, "run_times": ["a search for a fragment's poses with the learned potential PET-MAD (98 atoms): 230 s on 16 vCPUs (Intel Xeon).", "a search for a step's saddles with the learned potential PET-MAD (98 atoms): 445 s on 16 vCPUs (Intel Xeon).", "rev-vdW-DF2 search for a saddle and its ends in our DFT code, with the learned potential PET-MAD choosing the steps (98 atoms): 2,925 s on 16 vCPUs (AMD EPYC).", "rev-vdW-DF2 relaxation of a slab in our DFT code (96 atoms): 34 s on 16 vCPUs (AMD EPYC).", "rev-vdW-DF2 single point on a slab in our DFT code, with a search for lower electronic states, 3 runs (96 to 98 atoms): 20 to 404 s each on 16 vCPUs (AMD EPYC, Intel Xeon).", "r²SCAN+rVV10 single point on a slab in our DFT code, with a search for lower electronic states, 2 runs (96 to 98 atoms): 98 to 141 s each on 16 vCPUs (AMD EPYC).", "optB88-vdW single point on a slab in our DFT code, with a search for lower electronic states, 2 runs (96 to 98 atoms): 34 to 57 s each on 16 vCPUs (AMD EPYC, Intel Xeon).", "RPBE single point on a slab in our DFT code, with a search for lower electronic states, 2 runs (96 to 98 atoms): 19 to 58 s each on 16 vCPUs (AMD EPYC, Intel Xeon).", "searches for saddles and their ends with a learned potential, and not DFT (98 atoms): 16 s on one shared H100.", "rev-vdW-DF2 force constants of an adsorbate by finite differences in our DFT code (98 atoms): 247 s on 16 vCPUs (AMD EPYC)."]}